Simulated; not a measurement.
{"material": "amorphous In₉₃Zn₇ oxide", "nominal_atomic_percent": {"In": 37.73, "O": 59.43, "Zn": 2.84}, "how_its_cells_were_made": "The learned potential PET-MAD-S 1.6 cooled 6 melts of about 101 atoms (starting temperature 3300 to 3500 K) at 75 to 220 K/ps, with its pressure corrected to DFT's, to 45% of their starting temperature, and then to 300 K in a few ps. VASP, in r²SCAN+rVV10 without spin, then relaxed each glass's atoms and volume at 0 K. Springs kept the hot anions from pairing. So fast a quench leaves more disorder than a real glass has, and the composition may really crystallise or unmix.", "cell": "Number 1 of 6. One cell's values scatter about the glass's.", "atoms_in_the_cell": {"In": 38, "O": 60, "Zn": 3}, "structure": {"method": "A learned potential's quench, last relaxed in r²SCAN+rVV10 by our DFT code.", "cubic_cell_side_angstrom": 11.143, "positions_angstrom": {"In": [[8.02, 4.26, 7.5], [6.26, 4.73, 4.44], [5.33, 7.26, 6.88], [11.11, 3.3, 9.19], [5.85, 9.18, 0.75], [6.9, 9.81, 5.69], [6.28, 1.11, 10.85], [2.64, 9.0, 9.7], [1.34, 2.75, 1.65], [6.27, 1.39, 3.31], [5.92, 1.94, 7.2], [9.26, 1.09, 1.64], [9.14, 1.36, 5.41], [3.34, 2.67, 4.54], [8.83, 0.47, 9.07], [1.6, 5.58, 3.24], [9.29, 6.9, 5.5], [3.65, 0.05, 2.03], [11.13, 7.52, 8.53], [7.91, 3.69, 10.78], [7.97, 7.55, 8.86], [2.43, 5.44, 10.95], [0.51, 11.12, 10.63], [5.39, 10.09, 8.61], [9.28, 4.05, 3.23], [1.0, 11.1, 7.49], [9.37, 9.42, 3.23], [1.75, 8.62, 2.04], [3.31, 1.81, 9.87], [0.25, 4.56, 5.85], [4.8, 7.7, 3.5], [9.22, 8.79, 0.12], [7.62, 6.68, 2.02], [5.18, 4.85, 9.26], [4.81, 4.3, 1.5], [0.82, 0.1, 4.14], [1.34, 8.13, 5.3], [10.56, 5.85, 0.72]], "O": [[5.13, 3.23, 3.41], [4.53, 5.73, 11.01], [5.25, 6.33, 5.1], [10.0, 3.18, 4.95], [3.96, 9.0, 1.95], [7.99, 2.47, 2.61], [2.62, 7.42, 3.76], [6.57, 3.37, 8.78], [0.64, 4.3, 10.86], [9.95, 0.38, 3.51], [6.77, 6.01, 8.15], [1.1, 9.21, 8.22], [9.43, 7.95, 7.43], [3.96, 8.42, 8.04], [1.67, 1.97, 3.58], [2.21, 4.45, 4.93], [8.65, 10.26, 1.46], [5.06, 8.94, 5.18], [3.05, 1.68, 0.77], [3.23, 3.8, 9.46], [7.3, 7.86, 10.89], [2.1, 10.21, 5.68], [0.23, 9.06, 3.81], [11.08, 1.54, 0.72], [6.62, 8.43, 2.52], [2.21, 0.2, 9.25], [3.97, 2.51, 6.52], [2.76, 4.38, 1.79], [11.13, 4.35, 2.34], [1.13, 6.76, 6.83], [8.1, 1.32, 7.33], [8.62, 4.98, 1.13], [8.36, 1.65, 10.87], [9.21, 4.07, 9.26], [10.93, 0.47, 5.99], [4.12, 5.53, 7.57], [9.97, 10.07, 9.86], [5.99, 3.16, 0.27], [5.75, 5.81, 2.54], [1.71, 10.68, 2.33], [9.6, 5.29, 6.76], [5.44, 11.09, 6.73], [1.22, 9.27, 0.08], [8.15, 5.67, 3.97], [9.88, 7.02, 10.14], [4.45, 9.76, 10.46], [6.94, 3.39, 5.88], [10.87, 1.24, 8.93], [9.56, 7.59, 1.84], [6.74, 8.74, 7.56], [1.07, 3.64, 7.51], [1.88, 6.92, 9.59], [7.44, 0.36, 4.65], [5.08, 1.13, 9.13], [11.08, 6.28, 4.52], [5.75, 0.23, 1.52], [7.1, 10.56, 9.83], [8.39, 8.63, 4.84], [1.3, 6.66, 1.35], [4.31, 0.69, 3.96]], "Zn": [[2.96, 3.93, 7.36], [3.98, 10.55, 5.47], [2.73, 6.78, 7.84]]}}, "density": {"method": "The volume that VASP's r²SCAN+rVV10 gave after the learned potential's quench.", "known_error": "It was 4% from the measured density (root mean square) in 45 oxide glasses and dense films.", "g_per_cm3": 6.62}, "thermal_conductivity": {"method": "Calculated by the harmonic theory of Allen and Feldman, in r²SCAN+rVV10 without spin, by our plane-wave PAW DFT code. That relaxed the cell's atoms again at its volume, to 0.003 eV/Å, and found its force constants by perturbation theory, at 500 eV and Γ. They were interpolated to 4×4×4 wavevectors, with the long-ranged forces of the Born charges. A mode's diffusivity sums its couplings to the others by the heat flux, and we gave that sum's delta function a Gaussian's standard deviation of 0.96 meV, which is four spacings of the lower half of the modes. The modes have Bose–Einstein statistics, and the structure is frozen at every temperature. Anharmonicity, the long free paths of sound waves, any electrons' heat and a film's interfaces are left out.", "known_error": "It usually reads low, and it failed its check on films. For about 55 bulk oxide glasses at room temperature, it gave a median 0.8 of the measured value, and 0.65 to 1.1 for eight in ten. About a quarter of those were measured as diffusivities, which we multiplied by our own heat capacities. For 19 oxide and nitride films the median was 0.8 too, but that range was 0.5 to 1.6, and it predicted the changes between one laboratory's films no better than assuming none. In–Zn and In–Ga–Zn oxides read 0.45 to 0.75, and no oxide of Hf or Zr could be checked. Other temperatures are nearly unchecked, and the cold values can be much lower still, as Si₃N₄'s was at 100 K.", "cautions": ["Some of these results are doubtful; see the notes after them."], "at_300_k_w_per_m_k": 0.753, "along_x_y_and_z_at_300_k_w_per_m_k": [0.794, 0.742, 0.724], "by_temperature_w_per_m_k": {"100 K": 0.442, "150 K": 0.568, "200 K": 0.654, "250 K": 0.713, "300 K": 0.753, "400 K": 0.801, "500 K": 0.827, "600 K": 0.842}, "notes_on_the_results": {"cautions": ["In this cell, the Bragg reflections are near or over our limit for a glass, so there may be some crystalline order."]}}, "dielectric_response": {"method": "Perturbation theory in r²SCAN+rVV10 by our DFT code, on a shifted 2×2×2 mesh, with the ions' part from the harmonic modes at Γ. One soft mode can dominate that part in a cell.", "known_error": "These weren't themselves checked against measurements. In 356 oxide cells both constants were a median 2% above those of a method in VASP, whose static constant erred by about 25% against measured oxides. That one was 1.6 to 1.8 times too high for five of nine films with much La or Zr, and only 0.4 to 0.6 of the four highest measured constants, those of Nb₂O₅, SrTa₂O₆, LaLuO₃ and a bismuth borate.", "electronic_dielectric_constant": 4.54, "static_dielectric_constant": 16.0, "mean_born_charges_e": {"In": 3.2, "O": -2.13, "Zn": 2.11}}, "notes_on_the_results": {"remarks": ["3 of the 6 melts showed Bragg peaks at first, and ended amorphous only when cooled again, faster."]}, "run_times": ["r²SCAN+rVV10 relaxation, perturbation theory with a field and Allen–Feldman sums in our DFT code (101 atoms): 702 s on 16 vCPUs (AMD EPYC)."]}